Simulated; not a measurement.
{"formula": "Ca2Mg12In7", "space_group": "P-3", "property": "Bader charges", "method": {"name": "r²SCAN, with Bader's analysis of the density", "program": "our DFT code", "known_error": "In our tests on over 100 crystals, our DFT code's and VASP's mean charges of an element differed by 0.01 e in the median, and by about 0.3 e at most, in perchlorates, where our DFT code's match a calculation with all the electrons."}, "notes": ["Sites are numbered by element in the order of the structure's list, and are given only where an element's atoms differ by 0.05 e or more.", "A Bader charge is not an oxidation state: in a salt it's usually smaller, and in an alloy it also counts how the atoms share the space.", "Our own script averages the atoms' charges, and gives any maximum of the density on a bond between two like atoms of a non-metal or metalloid to those atoms.", "Electrons between the atoms, as in an electride, count as an atom's unless the density has a maximum there."], "values": {"mean_charges_e": {"Ca": 1.32, "Mg": 1.37, "In": -2.73}, "charges_of_unlike_sites_e": {"In1": -2.49, "In2": -2.77}, "mean_basin_volumes_Å3": {"Ca": 16.0, "Mg": 9.1, "In": 51.7}}, "structure": {"cell": {"a": 12.62, "c": 3.652}, "sites": [["Ca", "2d", "1/3", "2/3", 0.2413], ["Mg", "6g", 0.0689, 0.4489, 0.7492], ["Mg", "6g", 0.0849, 0.2495, 0.2515], ["In", "1a", 0, 0, 0], ["In", "6g", 0.136, 0.7101, 0.7436]], "relaxed_in": "r²SCAN", "starting_structure": "a calculated one from the Alexandria database"}, "ground_state": {"method": "r²SCAN", "program": "our DFT code", "energy_above_hull_meV_per_atom": 14, "magnetic_order": "none"}, "run_times": {"this_property": ["Our DFT code, r²SCAN single point with Bader charges (21 atoms, 224 k-points): 21 s on 16 vCPUs (AMD EPYC)."]}}